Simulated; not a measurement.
{"formula": "AgAlSe2", "space_group": "R-3m", "property": "surface energy and band edges", "of": {"face": "(0 1 -1 2)", "termination": "Se, with AgAl at 0.67 Å beneath it as cut"}, "method": {"name": "r²SCAN on a slab", "program": "dft"}, "notes": ["The cut breaks 6.7 Al–Se (2.55 Å) bonds per nm², for the two new faces together.", "The slab is bare and stoichiometric. A learned potential (PET-OMat) chose its cut and starting positions, from which r²SCAN relaxed it.", "The remaining notes are on the crystal's structure and ground state.", "r²SCAN puts Cu's and Ag's filled d levels too high, so such a compound's gap is typically 0.6 to 1.1 eV too narrow, and can close."], "caution": "Some of these results are doubtful; see the notes after them.", "structure": {"cell": {"a": 3.737, "c": 22.996}, "sites": [["Ag", "3a", 0, 0, 0], ["Al", "3b", 0, 0, 0.5], ["Se", "6c", 0, 0, 0.1075]], "relaxed_in": "r²SCAN", "starting_structure": "a calculated one from the Alexandria database", "slab": {"atoms": 20, "thickness_A": 15.6, "surface_cell": {"a": 3.74, "b": 7.96, "gamma": 90.0}}}, "values": {"surface_energy_J_per_m2": null, "ionisation_energy_eV": null, "electron_affinity_eV": null}, "ground_state": {"method": "r²SCAN", "program": "dft", "energy_above_hull_meV_per_atom": 104, "magnetic_order": "none"}, "notes_on_the_results": {"notes": ["More than 3.5 Å below the face, neighbouring atoms move 0.5 Å against each other as the slab relaxes, so it may no longer be a piece of this crystal. So its figures are unreliable, and none is given as a value.", "The remaining notes are on the crystal's structure and ground state.", "The crystal lies 104 meV per atom above another structure of this formula, a measured one (COD 1509160) in space group I-42d."], "on_the_method": {"known_error": "None applies, since it gives no value."}}, "run_times": {"this_property": ["The learned potential PET-OMat, first guess at the structure, which DFT may not use (4 atoms): 14 s on 4 vCPUs (AMD EPYC).", "The learned potential PET-OMat, screening and relaxations of candidate slabs, 3 runs (at most 128 atoms): from 72 s (1 face) to 5.4 min (12 faces) on 16 vCPUs (AMD EPYC), summing to 8.5 min.", "r²SCAN relaxation in a fixed cell, 5 runs (cell with vacuum): from 20 s (20 atoms, 15 k-points, 8 steps) to 2.6 min (80 atoms, 6 k-points, 9 steps) on 16 vCPUs (Intel Xeon), summing to 7.9 min.", "r²SCAN single point, 4 runs: from 14 s (4 atoms, 144 k-points) to 56 s (20 atoms, 18 k-points, cell with vacuum) on 4 vCPUs (Intel Xeon), summing to 1.9 min.", "r²SCAN single point, 6 runs (cell with vacuum): from 16 s (48 atoms, 4 k-points) to 85 s (80 atoms, 6 k-points) on 16 vCPUs (Intel Xeon), summing to 3.9 min.", "r²SCAN single point with band energies, 2 runs (bands at 17 k-points, cell with vacuum): 2.0 min (64 atoms, 9 k-points) and 4.7 min (80 atoms, 6 k-points) on 16 vCPUs (Intel Xeon).", "r²SCAN single point with band energies, 2 runs (4 atoms, bands at 1 k-point): 7 s (100 k-points) and 8 s (196 k-points) on 4 vCPUs (Intel Xeon).", "HSE06 single point with band energies (4 atoms, 196 k-points, bands at 5 k-points): 16 s on 16 vCPUs (AMD EPYC).", "HSE06 single point, 2 runs (cell with vacuum): 58 s (56 atoms, 2 k-points) and 3.3 min (48 atoms, 4 k-points) on 16 vCPUs.", "Together these used 8.6 vCPU-hours.", "These runs were for 3 cuts of its faces together."]}}